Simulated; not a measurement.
{"formula": "La3B2N5", "space_group": "P2_1/c", "property": "spin–orbit splittings at the band edges", "method": {"name": "r²SCAN with spin–orbit coupling", "program": "dft", "known_error": "In our tests on 11 semiconductors with no atom heavier than tellurium, r²SCAN's split-off energies were typically 5% under the measured ones (in Carrier and Wei, arXiv:cond-mat/0403409), while its gaps are usually too narrow, and its spin splittings have had only one test against measurement (Sakano et al., arXiv:1205.3005)."}, "notes": ["The bands, and so the gap, were made self-consistent with spin–orbit coupling, with no atom moved.", "The crystal has an inversion, which with time reversal keeps every level twofold, so no band's spins are split.", "Coordinates of k are in the reciprocal axes of the conventional cell.", "The remaining notes are on the crystal's structure and ground state.", "The gap in r²SCAN is typically 20 to 30% too narrow, by our tests."], "structure": {"cell": {"a": 9.688, "b": 14.803, "c": 7.646, "beta": 89.97}, "sites": [["La", "4e", 0.005, 0.1101, 0.1235], ["La", "4e", 0.0112, 0.1121, 0.6296], ["La", "4e", 0.2991, 0.1931, 0.8783], ["La", "4e", 0.3177, 0.5341, 0.138], ["La", "4e", 0.3257, 0.5304, 0.6171], ["La", "4e", 0.3269, 0.7469, 0.8764], ["B", "4e", 0.0944, 0.748, 0.624], ["B", "4e", 0.2305, 0.1055, 0.3761], ["B", "4e", 0.4395, 0.1421, 0.5341], ["B", "4e", 0.4403, 0.1459, 0.2215], ["N", "4e", 0.0549, 0.236, 0.8777], ["N", "4e", 0.1384, 0.0292, 0.3758], ["N", "4e", 0.1572, 0.0208, 0.8686], ["N", "4e", 0.1615, 0.6624, 0.1214], ["N", "4e", 0.1845, 0.6674, 0.6278], ["N", "4e", 0.2869, 0.1385, 0.5454], ["N", "4e", 0.2878, 0.1407, 0.2092], ["N", "4e", 0.4757, 0.6015, 0.837], ["N", "4e", 0.4737, 0.6092, 0.4105], ["N", "4e", 0.4942, 0.6857, 0.1207]], "relaxed_in": "r²SCAN", "starting_structure": "a measured one from the Crystallography Open Database"}, "values": {"r²SCAN_gap_without_the_coupling_eV": 1.44, "r²SCAN_gap_with_the_coupling_eV": 1.44, "valence_top_at": "Γ", "conduction_bottom_at": "zone-boundary point k = (0.5, 0, 0)", "valence_spin_splitting_meV": 0, "valence_spin_splitting_coefficient_α_eV_Å": 0, "conduction_spin_splitting_meV": 0, "conduction_spin_splitting_coefficient_α_eV_Å": 0}, "ground_state": {"method": "r²SCAN", "program": "dft", "energy_above_hull_meV_per_atom": 0, "magnetic_order": "none"}, "notes_on_the_results": {"notes": ["Without the coupling, neither edge is a threefold level that lies clear of the other bands, so no split-off energy is given."]}, "run_times": {"this_property": ["r²SCAN+SOC single point with band energies (80 atoms, 12 k-points, with a search for the band edges over many further k-points): 3.0 min on 16 vCPUs (AMD EPYC)."]}}